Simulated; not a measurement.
{"formula": "Ga7AlAs8", "space_group": "F-43m", "property": "a dopant's or impurity's charge states, levels and formation energy", "of": {"defect": "Sr on Ga's site", "site": ["Ga", "24g", 0.0002, 0.25, 0.25]}, "series": ["Guests on Ga's site in Ga7AlAs8 (F-43m)", "Sr on Ga's site in different crystals"], "results": {"r²SCAN": {"method": {"name": "r²SCAN supercell at one k-point, searched from several starting structures in PBEsol, corrected for its size, and set against HSE06's band edges, with the energies of the states that are stable or nearly so from a larger supercell of 128 atoms at four k-points", "program": "VASP 6.6.1 for the supercells and the alignment of the band edges, and our DFT code for the host's permittivities, gap in HSE06 and competing phases, with our own scripts for the search, the relaxations and the size correction", "known_error": "As it's run here, 23 levels of single acceptors were 0.20 eV from measured ones on average, or 48% of their mean depth, and mostly too deep. It gave no value for 1 more, which may be the harder ones. The tests of the method as it's run here weren't blind: the calculation, and our rules for which values count, were refined after results on those cases had been seen, though nothing was fitted to them. With earlier builds and no larger supercell, a blind test missed our pass mark on 15 acceptors, whose depths were 0.20 eV from measured ones on average (75% of the mean depth), and mostly too large. Formation energies were checked only for 8 interstitial 3d metals in Si, and were 0.43 eV (16%) from measured ones on average, and mostly too low.", "formation_energies": "They are VASP's, all lowered by 0.01 eV, which is our DFT code's difference from it on single points at a charge of −1, each with its own elements. That is because VASP's PAW files here are lighter."}, "values": {"host_band_gap_in_HSE06_eV": 1.48, "stable_charges": [0, -1], "transition_levels": [{"charges": "0/-1", "above_valence_band_eV": 0.47, "below_conduction_band_eV": 1.01}], "formation_energy_with_fermi_level_at_valence_band_top_eV": {"+1": 3.12, "0": 3.09, "-1": 3.56}, "formation_energy_with_fermi_level_in_mid_gap_eV": 2.82, "growth_for_these_energies": {"favours_the_defect": "most", "chemical_potentials_from_elements_at_0_K_eV": {"Sr": -2.57, "Ga": -0.8}, "in_equilibrium_with": ["solid GaAs from the Materials Project", "solid AlAs from the Materials Project", "solid SrAs₃ from the Materials Project", "solid Sr₃Al₂As₄ from the Materials Project"]}, "unpaired_electrons": {"0": 1, "-1": 0}}, "bader_charges": {"method": "Bader's partition of r²SCAN's density in our DFT code, on VASP's structures and spins, in units of e. They are usually much smaller than formal charges.", "by_the_cell's_charge": {"0": {"guest": 1.4, "atom_that_it_replaces": 0.77, "nearest_neighbours": [{"element": "As", "count": 4, "mean_charge": -1.08, "in_the_perfect_crystal": -0.94}]}, "−1": {"guest": 1.41, "atom_that_it_replaces": 0.77, "nearest_neighbours": [{"element": "As", "count": 4, "mean_charge": -1.15, "in_the_perfect_crystal": -0.94}]}}}, "second_code": {"method": "Our DFT code repeated the stable states in r²SCAN as single points on VASP's structures and spins, with its own PAW files and its own energies of the elements. It then searched each for a lower electronic state, with the spin free and the atoms held. The structures, the band edges, any change in a larger supercell and any hydrogen-like estimate are taken from the first calculation, so those aren't checked.", "levels_above_valence_band": {"(0/−1)": {"VASP_eV": 0.47, "dft_eV": 0.47, "difference_as_percent_of_the_gap": 0.2}}, "formation_energy_from_the_elements_in_mid_gap": {"VASP_eV": 1.06, "dft_eV": 1.05, "difference_as_percent": -0.8}, "search_by_charge": {"0": "It found no state more than 0.05 eV lower.", "−1": "It found no state more than 0.05 eV lower."}}}, "HSE06": {"method": {"name": "HSE06 supercell at one k-point, with the atoms relaxed from where r²SCAN left them after a search in PBEsol, and corrected for its size, with r²SCAN's changes of energy in a larger supercell of 128 atoms at four k-points", "program": "Our DFT code, after the semilocal runs in VASP 6.6.1, with our own scripts for the search, the relaxations and the size correction", "known_error": "As it's run here, 22 levels of single acceptors were 0.12 eV from measured ones on average, or 29% of their mean depth. It gave no value for 2 more, which may be the harder ones. The tests of the method as it's run here weren't blind: the calculation, and our rules for which values count, were refined after results on those cases had been seen, though nothing was fitted to them."}, "values": {"host_band_gap_eV": 1.48, "stable_charges": [0, -1], "further_charges_may_be_stable": true, "transition_levels": [{"charges": "0/-1", "above_valence_band_eV": 0.4, "below_conduction_band_eV": 1.08}], "capture_of_a_carrier": {"check_of_the_relaxation_energy": {"method": "r²SCAN in VASP, on its own structures, corrected for each cell's size", "in_the_first_supercell_at_one_k_point_eV": 0.3, "in_128_atoms_with_four_k_points_eV": 0.21, "note": "If the defect's level is nearly degenerate, those four can hide a real Jahn–Teller distortion, and that cell's value may itself be too low."}, "doubt": "In r²SCAN a larger supercell with four k-points makes the relaxation energy 30% lower. If the defect's level is nearly degenerate, those four can hide a real Jahn–Teller distortion, and that cell's value may itself be too low. Neither cell's value is known to be right. This capture's own is the first cell's, so it and the distance, Huang–Rhys factor, barrier and emission that go with it can't be trusted. The zero-phonon line doesn't depend on it.", "charge_before": 0, "captures": "electron", "zero_phonon_line_eV": 1.08, "relaxation_energy_eV": 0.28, "mean_phonon_energy_meV": 16, "huang_rhys_factor": null, "classical_barrier_to_nonradiative_capture_eV": null, "emission_peak_if_radiative_eV": null, "emission_width_at_300_K_eV": null}}}, "DD-RSH-CAM": {"method": {"name": "DD-RSH-CAM supercell at one k-point, with the atoms relaxed from where r²SCAN left them after a search in PBEsol, and corrected for its size, with r²SCAN's changes of energy in a larger supercell of 128 atoms at four k-points", "program": "Our DFT code, after the semilocal runs in VASP 6.6.1, with our own scripts for the search, the relaxations and the size correction", "known_error": "As it's run here, 20 levels of single acceptors were 0.53 eV from measured ones on average, or 122% of their mean depth, and mostly too deep. We count that as a miss. It gave no value for 4 more, which may be the harder ones. The tests of the method as it's run here weren't blind: the calculation, and our rules for which values count, were refined after results on those cases had been seen, though nothing was fitted to them."}, "values": {"host_band_gap_eV": 1.71, "stable_charges": [0, -1], "further_charges_may_be_stable": true, "transition_levels": [{"charges": "0/-1", "above_valence_band_eV": 0.5, "below_conduction_band_eV": 1.21}], "capture_of_a_carrier": {"check_of_the_relaxation_energy": {"method": "r²SCAN in VASP, on its own structures, corrected for each cell's size", "in_the_first_supercell_at_one_k_point_eV": 0.3, "in_128_atoms_with_four_k_points_eV": 0.21, "note": "If the defect's level is nearly degenerate, those four can hide a real Jahn–Teller distortion, and that cell's value may itself be too low."}, "doubt": "In r²SCAN a larger supercell with four k-points makes the relaxation energy 30% lower. If the defect's level is nearly degenerate, those four can hide a real Jahn–Teller distortion, and that cell's value may itself be too low. Neither cell's value is known to be right. This capture's own is the first cell's, so it and the distance, Huang–Rhys factor, barrier and emission that go with it can't be trusted. The zero-phonon line doesn't depend on it.", "charge_before": 0, "captures": "electron", "zero_phonon_line_eV": 1.21, "relaxation_energy_eV": 0.27, "mean_phonon_energy_meV": 16, "huang_rhys_factor": null, "classical_barrier_to_nonradiative_capture_eV": null, "emission_peak_if_radiative_eV": null, "emission_width_at_300_K_eV": null}}}}, "formation_energy_from_the_elements_in_mid_gap": {"about": "The guest comes from its element at 0 K, and any atom that it replaces returns to its own, so no compound limits their chemical potentials. The Fermi level is in the middle of HSE06's gap, and each method has its own lowest charge there. The elements have r²SCAN's structures and magnetic orders in each method, but for weak moments and moves worth under 0.05 eV, and any change that r²SCAN found in a larger supercell is added in each. Unless it's noted otherwise, the r²SCAN and rev-vdW-DF2 values are VASP's, shifted by our DFT code's difference from it on single points in r²SCAN. The HSE06 value comes from the same code and supercells as its levels, with no dispersion forces. The rev-vdW-DF2 value comes from single points in VASP on r²SCAN's structures and spins, at each charge within 0.5 eV of the lowest in r²SCAN. HSE06's and rev-vdW-DF2's formation energies haven't been checked against measurements.", "r²SCAN": {"program": "VASP, shifted towards our DFT code", "charge": -1, "energy_eV": 1.05}, "HSE06": {"program": "our DFT code", "charge": -1, "energy_eV": 1.29, "by_charge_with_fermi_level_at_valence_band_top_eV": {"0": 1.64, "−1": 2.04}}, "rev-vdW-DF2": {"program": "VASP, shifted towards our DFT code", "charge": -1, "energy_eV": 1.02}, "agreement": {"on_the_sign": "they agree", "spread_eV": 0.27, "spread_as_percent_of_the_mean_size": 24}}, "explaining_quantities": {"about": "These are for the first supercell, and the charges that came out stable, except those whose energy is only an estimate. Each functional relaxes from the last one's structure, and stops once it's predicted to gain under 8 meV more (16 in r²SCAN, after its first step), so distances may be a few hundredths of an Å off its own minimum, or still the last one's. One k-point can split bonds that should be equal, by as much as 6% for a soft centre in a narrow gap, and so a splitting of that size doesn't show a real distortion. A guest's move off its site may be false too. Orbitals are Kohn–Sham ones at the supercell's one k-point, which misses the band edges, and count from that functional's own valence-band top with no correction for the cell's charge, so they aren't transition levels. The nearest atoms needn't all be bonded.", "host_band_edges_on_r²SCAN's_structure_with_the_mean_potentials_aligned": {"r²SCAN": {"valence_band_top_eV": 0.0, "conduction_band_bottom_eV": 1.06}, "HSE06": {"valence_band_top_eV": -0.17, "conduction_band_bottom_eV": 1.31}}, "host_static_permittivity_in_r²SCAN_principal_values": [13.1, 13.1, 13.1], "r²SCAN": {"moments_and_shares": "within VASP's atomic spheres", "nearest_atoms_of_the_replaced_atom_Å": {"As": [2.45, 2.46, 2.46, 2.46]}, "by_charge": {"0": {"nearest_atoms_Å": {"As": [2.83, 2.84, 2.99, 3.0]}, "guest_off_its_site_Å": 0.9, "largest_move_of_a_host_atom_Å": 0.8, "the_cell's_moment_μB": 1, "moment_on_the_guest_μB": 0.04, "highest_filled_orbital": {"eV": 0.12, "percent_on_the_guest": 5}, "lowest_empty_orbital": {"eV": 0.52, "percent_on_the_guest": 7}}, "-1": {"nearest_atoms_Å": {"As": [2.85, 2.88, 2.9, 2.91]}, "guest_off_its_site_Å": 0.63, "largest_move_of_a_host_atom_Å": 1.06, "the_cell's_moment_μB": 0, "highest_filled_orbital": {"eV": -0.06, "percent_on_the_guest": 5}, "lowest_empty_orbital": {"eV": 1.62, "percent_on_the_guest": 1}}}}, "HSE06": {"moments_and_shares": "Hirshfeld's and Voronoi's, in our DFT code", "nearest_atoms_of_the_replaced_atom_Å": {"As": [2.45, 2.46, 2.46, 2.46]}, "by_charge": {"+1": {"is_settled": false, "nearest_atoms_Å": {"As": [2.83, 2.84, 3.01, 3.02], "Ga": [3.5, 3.52, 3.52], "Al": [3.53]}, "guest_off_its_site_Å": 1.04, "largest_move_of_a_host_atom_Å": 0.82, "the_cell's_moment_μB": 0, "highest_filled_orbital": {"eV": -0.2, "percent_on_the_guest": 2}, "lowest_empty_orbital": {"eV": 0.56, "percent_on_the_guest": 5}}, "0": {"nearest_atoms_Å": {"As": [2.83, 2.83, 2.94, 2.96]}, "guest_off_its_site_Å": 0.84, "largest_move_of_a_host_atom_Å": 0.76, "the_cell's_moment_μB": 1, "moment_on_the_guest_μB": 0.07, "highest_filled_orbital": {"eV": 0.06, "percent_on_the_guest": 4}, "lowest_empty_orbital": {"eV": 0.75, "percent_on_the_guest": 6}}, "-1": {"nearest_atoms_Å": {"As": [2.84, 2.87, 2.89, 2.92]}, "guest_off_its_site_Å": 0.62, "largest_move_of_a_host_atom_Å": 1.06, "the_cell's_moment_μB": 0, "highest_filled_orbital": {"eV": -0.11, "percent_on_the_guest": 4}, "lowest_empty_orbital": {"eV": 2.03, "percent_on_the_guest": 1}}}}, "DD-RSH-CAM": {"moments_and_shares": "Hirshfeld's and Voronoi's, in our DFT code", "nearest_atoms_of_the_replaced_atom_Å": {"As": [2.46, 2.46, 2.46, 2.46]}, "by_charge": {"+1": {"is_settled": false, "nearest_atoms_Å": {"As": [2.83, 2.84, 3.01, 3.02], "Ga": [3.49, 3.5, 3.51], "Al": [3.51]}, "guest_off_its_site_Å": 1.07, "largest_move_of_a_host_atom_Å": 0.83, "the_cell's_moment_μB": 0, "highest_filled_orbital": {"eV": -0.2, "percent_on_the_guest": 2}, "lowest_empty_orbital": {"eV": 0.7, "percent_on_the_guest": 5}}, "0": {"nearest_atoms_Å": {"As": [2.82, 2.83, 2.94, 2.96]}, "guest_off_its_site_Å": 0.88, "largest_move_of_a_host_atom_Å": 0.78, "the_cell's_moment_μB": 1, "moment_on_the_guest_μB": 0.07, "highest_filled_orbital": {"eV": 0.1, "percent_on_the_guest": 4}, "lowest_empty_orbital": {"eV": 0.89, "percent_on_the_guest": 6}}, "-1": {"nearest_atoms_Å": {"As": [2.83, 2.85, 2.87, 2.91]}, "guest_off_its_site_Å": 0.64, "largest_move_of_a_host_atom_Å": 1.06, "the_cell's_moment_μB": 0, "highest_filled_orbital": {"eV": -0.11, "percent_on_the_guest": 4}, "lowest_empty_orbital": {"eV": 2.13, "percent_on_the_guest": 0}}}}}, "structure": {"host": {"relaxed_in": "r²SCAN", "relaxed_by": "our DFT code", "cell": {"a": 11.34}, "sites": [["Ga", "4a", 0, 0, 0], ["Ga", "24g", 0.0002, 0.25, 0.25], ["Al", "4b", 0.5, 0.5, 0.5], ["As", "16e", 0.3751, 0.3751, 0.3751], ["As", "16e", 0.875, 0.875, 0.875]], "starting_structure": "an ordered model of a disordered alloy, made by putting other elements into a structure from the Materials Project or the Crystallography Open Database and relaxing it with the learned potential PET-OMat"}, "defect_in_r²SCAN": {"supercell_vectors_Å": [[0.0, 11.34, 0.0], [-11.34, 0.0, 0.0], [0.0, 0.0, 11.34]], "the_16_nearest_atoms_from_the_guest_by_charge_Å": {"0": [["As", -1.89, -0.86, -1.93], ["As", 1.91, -0.9, 1.9], ["As", -1.38, 2.28, 1.35], ["As", 1.38, 2.26, -1.4], ["Ga", -2.96, -2.01, -0.05], ["Al", 0.03, -2.03, 2.95], ["Ga", 2.98, -1.99, -0.01], ["Ga", -0.01, -2.0, -3.0], ["As", -1.38, -3.3, 1.37], ["As", 1.41, -3.29, -1.43], ["Ga", -2.82, 0.98, 2.8], ["Ga", 2.82, 0.98, -2.86], ["Ga", 2.93, 1.03, 2.88], ["Ga", -2.92, 1.04, -2.97], ["As", -1.41, -0.51, 4.21], ["As", -4.24, -0.5, 1.39]], "-1": [["As", 1.05, -1.92, 1.83], ["As", -1.98, 1.16, 1.74], ["As", -1.93, -1.78, -1.22], ["As", 1.54, 1.7, -1.79], ["Ga", 2.45, 2.6, 0.27], ["Ga", 2.44, -0.36, -2.67], ["Al", -0.51, 2.58, -2.66], ["Ga", 2.38, -0.4, 3.14], ["Ga", 2.38, -3.22, 0.31], ["Ga", -0.54, 2.51, 3.12], ["Ga", -0.54, -3.18, -2.59], ["Ga", -3.35, 2.52, 0.31], ["Ga", -3.34, -0.39, -2.59], ["As", 3.76, 1.06, 1.68], ["As", 3.76, -1.77, -1.15], ["As", 0.93, 3.91, 1.69]]}}}, "notes": {"on all the methods": ["Charges from +1 to −1 were calculated, in a supercell of 64 atoms whose images lie 11.3 Å apart. There, at one mean-value k-point, away from Γ, VASP relaxed 46 defect structures with PBEsol, and then, with r²SCAN, the best at each charge that the defect held. A relaxation stops, often at its first step in the second functional, once it is predicted to gain under 4 meV more in the first or 8 meV in the second (16 after its first step), and that gain is counted. One that runs out of steps may have up to 50 meV left. The size correction (after Kumagai and Oba) uses a static permittivity of 13.1. Of the structures in PBEsol, 20 began from random distortions on the reported site, at charges of +1, 0 and −1. Where PBEsol left other forms near the best there, the lowest few were relaxed in r²SCAN too. Last, four in PBEsol began from the best structure of a nearby charge. That stage found no clearly lower state that is counted. Since the first supercell's size can decide between close structures, five more of them, at charges of +1, 0 and −1, were relaxed in r²SCAN in a larger one too. No clearly lower state came of that. Each of two sites of Ga had its own search through the charges. The numbers here are for the site Ga2, on which the defect costs least in r²SCAN, to within 0.05 eV, at a charge of 0.", "The levels on the other site are only for information, and are from r²SCAN's energies in the first supercell, counted from HSE06's valence-band top. On Ga1 it costs 0.16 eV more in mid-gap, and has (0/−1) at 0.68 eV.", "Only the nearest neighbours are listed, so longer bonds may be left out.", "An element's sites are numbered in the order in which the structure lists them.", "Every value leaves out spin–orbit coupling, which in r²SCAN narrows the host's gap by 0.10 eV (10%).", "The host was relaxed with its symmetry kept. On a coarser k-mesh that both codes took, VASP's gap with the supercell's PAW files differs from our DFT code's in HSE06 by −0.015 eV (−1.0%), and in DD-RSH-CAM by −0.066 eV (−3.8%). The conduction-band bottom is set by our DFT code's gap, so depths below it from VASP's cells would change by as much against VASP's own.", "DD-RSH-CAM's share of exact exchange comes from the electronic permittivity in r²SCAN, and wasn't made self-consistent. Fitted to the screening in the random-phase approximation on r²SCAN's bands, its inverse range is 1.20 Å⁻¹.", "The search can still miss a lower structure. In 91 settled defects of a random sample, twelve further random starting structures at each charge that they held lowered the least energy at some Fermi level by over 0.1 eV in 11, in r²SCAN's first supercell. The median of those falls was 0.4 eV (17% of the gap), and the largest 1.9 eV. Counting unstable charges too, 27 of 424 states fell by over 0.1 eV. This record's values include no such further random structures.", "To scale any error here, 0.1 eV is 6.7% of this crystal's gap in HSE06. The tests and other runs of ours that the methods' notes cite mostly used earlier builds of the programs."], "on r²SCAN": ["Aligned by the mean electrostatic potential, HSE06's valence-band top lies 0.17 eV below r²SCAN's, and its conduction-band bottom 0.25 eV above r²SCAN's, whose gap is 1.06 eV with the supercell's settings. Unless it is said below, a deep level stays put while those edges move, so its depth changes by that edge's shift.", "With r²SCAN, VASP also relaxed the states that are stable or nearly so in a larger supercell, of 128 atoms whose images lie 16.0 Å apart, and corrected them likewise. That changed their energies by +0.28 eV at +1, +0.17 eV at 0 and +0.08 eV at −1. In that cell they and the perfect crystal were last relaxed with four k-points in place of one, which by itself changed their energies by up to 0.05 eV, except that a state with a trapped or a widely spread carrier kept one, and takes that change from a state without it. The results include those changes, while the structures and the relaxation that follows a capture are the first cell's. Any other charge takes the change of the nearest one that was repeated. Counting from the valence-band top, the first cell alone gave (0/−1) at 0.56 eV.", "Where one more hole or electron leaves the structure and the other spins much as they were, the number of such carriers that are taken to move with their band edge grows by at most one, and beyond the stable charges it doesn't fall. ", "No positive state was found to be stable in the gap (though the crossing (+1/0) lies only 0.03 eV inside the valence band).", "At a charge of −1, it has 4 As at 2.85 to 2.91 Å, where Ga had 4 As at 2.46 Å, and lies 0.6 Å off the site, and one As atom has moved 1.1 Å away from the defect's site. At a charge of 0, with one unpaired electron and 51% of the atoms' spin on two As, it has 4 As at 2.83 to 3.00 Å, where Ga had 4 As at 2.46 Å, and lies 0.9 Å off the site, and 2 As atoms have moved 0.8 Å away from the defect's site.", "These energies put the crystal 2 meV per atom above its competing phases of other formulas, which is within the functional's error, so it is taken as level with them, which narrows the chemical potentials' range or fixes them.", "The atoms then move, by 10.1 amu^½ Å in mass-weighted distance, and give 0.30 eV to phonons. Of that relaxation, 0.02 eV is the correction for the cell's size, mostly for the ions' polarisation beyond it. The motion and its forces are only those within the cell. By the forces that set off that motion, the phonons' mean energy is 16 meV. Any error in HSE06's gap passes into these energies. In our tests of an earlier version of this method in GaN, emission peaks were 0.15 to 0.9 eV too low, or 4 to 26% of its gap. In r²SCAN a larger supercell with four k-points makes the relaxation energy 30% lower. If the defect's level is nearly degenerate, those four can hide a real Jahn–Teller distortion, and that cell's value may itself be too low. Neither cell's value is known to be right. This capture's own is the first cell's, so it and the distance, Huang–Rhys factor, barrier and emission that go with it can't be trusted. The zero-phonon line doesn't depend on it.", "The supercell's shape and volume were held, and the strain around this Sr reaches its images, so the formation energies may be too high or too low.", "At a charge of +1, where it isn't stable, the last carriers may be the band's own, which only so small a cell holds near the defect.", "The chemical potentials rest on energies at 0 K in r²SCAN, by our DFT code, of the elements, the host and any competing phases, each relaxed within its symmetry and searched for lower magnetic states in small cells. Those phases were picked from lists of known and predicted crystals by earlier calculations and learned potentials' estimates, so one may have been missed. Unmeasured cells that seem to be only the host with a little of the guest weren't counted."], "on HSE06": ["Our DFT code then relaxed the perfect cell and three of the defect's structures in HSE06, on the same lattice. The perfect cell's atoms hardly moved. The valence-band top and the gap of 1.48 eV are HSE06's by our DFT code for the crystal's own cell, whose atoms were relaxed likewise, but on a k-mesh and with its symmetry kept. That hardly changed the gap.", "A carrier is widely spread in the hybrid. In so small a cell such a hole's exchange with itself and the size correction tend to make its level too deep, and it may really be shallow. The levels beside a charge of +1 aren't settled.", "A charge of +1 isn't counted, since its last carriers are probably the band's own, which only so small a cell holds near the defect.", "At each structure's end our DFT code searched for a lower electronic state, with the net spin free. The atoms were held in that search, so it can miss a state that is lower only once they have moved. For the states that count it found none more than 0.03 eV lower.", "With r²SCAN, VASP also relaxed the states that are stable or nearly so in a larger supercell, of 128 atoms whose images lie 16.0 Å apart, and corrected them likewise. That changed their energies by +0.28 eV at +1, +0.17 eV at 0 and +0.08 eV at −1. In that cell they and the perfect crystal were last relaxed with four k-points in place of one, which by itself changed their energies by up to 0.05 eV, except that a state with a trapped or a widely spread carrier kept one, and takes that change from a state without it. HSE06 wasn't run in that cell, and its energies at those charges are given the same changes. Any other charge takes the change of the nearest one that was repeated.", "As the Fermi level rises through the gap, the defect's charge seems to go from +1 to 0, then −1. (+1/0) isn't settled, and came out 0.08 eV above the valence-band top and 1.41 eV below the conduction-band bottom. (0/−1) lies 0.40 eV above the valence-band top and 1.08 eV below the conduction-band bottom.", "Counting from the valence-band top, the study from r²SCAN's energies, in the same gap, has (0/−1) at 0.47 eV.", "At a charge of −1, it has 4 As at 2.84 to 2.92 Å, where Ga had 4 As at 2.46 Å, and lies 0.6 Å off the site, and one As atom has moved 1.1 Å away from the defect's site. At a charge of 0, with one unpaired electron and 50% of the atoms' spin on two As, it has 4 As at 2.83 to 2.96 Å, where Ga had 4 As at 2.46 Å, and lies 0.8 Å off the site, and 2 As atoms have moved 0.7 to 0.8 Å away from the defect's site. At a charge of +1, it has 4 As at 2.83 to 3.02 Å, where Ga had 4 As at 2.46 Å, and lies 1.0 Å off the site, and 2 As atoms have moved 0.8 Å away from the defect's site.", "The defect's own relaxation in HSE06 gained 0.02 eV at +1, 0.02 eV at 0 and 0.00 eV at −1. At a charge of +1 a carrier has a wide orbital, which in so small a cell gains up to 0.09 eV too much by exchange with itself, so it may be bound that much less.", "At a charge of 0 the defect can capture an electron from the conduction-band bottom, which frees 1.08 eV. The atoms then move, by 9.9 amu^½ Å in mass-weighted distance, and give 0.28 eV to phonons. Of that relaxation, 0.02 eV is the correction for the cell's size, mostly for the ions' polarisation beyond it. The motion and its forces are only those within the cell. By the forces that set off that motion, the phonons' mean energy is 16 meV. Any error in HSE06's gap passes into these energies. This hybrid's light, as it's calculated here, wasn't checked against measurement. In r²SCAN a larger supercell with four k-points makes the relaxation energy 30% lower. If the defect's level is nearly degenerate, those four can hide a real Jahn–Teller distortion, and that cell's value may itself be too low. Neither cell's value is known to be right. This capture's own is the first cell's, so it and the distance, Huang–Rhys factor, barrier and emission that go with it can't be trusted. The zero-phonon line doesn't depend on it.", "This Sr has no valence electron left to give once the defect's charge is −1, so at +1 the further holes are on the host's atoms."], "on DD-RSH-CAM": ["Our DFT code then relaxed the perfect cell and three of the defect's structures in DD-RSH-CAM, on the same lattice. The perfect cell's atoms moved by up to 0.01 Å, which gained 0.00 eV, and the defect's structures were given the same moves beforehand. The valence-band top and the gap of 1.71 eV are DD-RSH-CAM's by our DFT code for the crystal's own cell, whose atoms were relaxed likewise, but on a k-mesh and with its symmetry kept. That hardly changed the gap. DD-RSH-CAM's share of exact exchange falls from 100% at short range to 9% at long range, which is the inverse of the crystal's electronic permittivity, and is half way between at 0.4 Å.", "A carrier is widely spread in the hybrid. In so small a cell such a hole's exchange with itself and the size correction tend to make its level too deep, and it may really be shallow. The levels beside a charge of +1 aren't settled.", "A charge of +1 isn't counted, since its last carriers are probably the band's own, which only so small a cell holds near the defect.", "At each structure's end our DFT code searched for a lower electronic state, with the net spin free. The atoms were held in that search, so it can miss a state that is lower only once they have moved. For the states that count it found none more than 0.03 eV lower.", "With r²SCAN, VASP also relaxed the states that are stable or nearly so in a larger supercell, of 128 atoms whose images lie 16.0 Å apart, and corrected them likewise. That changed their energies by +0.28 eV at +1, +0.17 eV at 0 and +0.08 eV at −1. In that cell they and the perfect crystal were last relaxed with four k-points in place of one, which by itself changed their energies by up to 0.05 eV, except that a state with a trapped or a widely spread carrier kept one, and takes that change from a state without it. DD-RSH-CAM wasn't run in that cell, and its energies at those charges are given the same changes. Any other charge takes the change of the nearest one that was repeated.", "As the Fermi level rises through the gap, the defect's charge seems to go from +1 to 0, then −1. (+1/0) isn't settled, and came out 0.19 eV above the valence-band top and 1.52 eV below the conduction-band bottom. (0/−1) lies 0.50 eV above the valence-band top and 1.21 eV below the conduction-band bottom.", "Counting from the valence-band top, the study from r²SCAN's energies, in HSE06's gap of 1.5 eV, has (0/−1) at 0.47 eV.", "At a charge of −1, it has 4 As at 2.83 to 2.91 Å, where Ga had 4 As at 2.46 Å, and lies 0.6 Å off the site, and one As atom has moved 1.1 Å away from the defect's site. At a charge of 0, with one unpaired electron and 51% of the atoms' spin on two As, it has 4 As at 2.82 to 2.96 Å, where Ga had 4 As at 2.46 Å, and lies 0.9 Å off the site, and 2 As atoms have moved 0.7 to 0.8 Å away from the defect's site. At a charge of +1, it has 4 As at 2.83 to 3.02 Å, where Ga had 4 As at 2.46 Å, and lies 1.1 Å off the site, and 2 As atoms have moved 0.8 Å away from the defect's site.", "The defect's own relaxation in DD-RSH-CAM gained 0.03 eV at +1, 0.02 eV at 0 and 0.01 eV at −1. At a charge of +1 a carrier has a wide orbital, which in so small a cell gains up to 0.15 eV too much by exchange with itself, so it may be bound that much less.", "At a charge of 0 the defect can capture an electron from the conduction-band bottom, which frees 1.21 eV. The atoms then move, by 10.3 amu^½ Å in mass-weighted distance, and give 0.27 eV to phonons. Of that relaxation, 0.02 eV is the correction for the cell's size, mostly for the ions' polarisation beyond it. The motion and its forces are only those within the cell. By the forces that set off that motion, the phonons' mean energy is 16 meV. Any error in DD-RSH-CAM's gap passes into these energies. This hybrid's light, as it's calculated here, wasn't checked against measurement. In r²SCAN a larger supercell with four k-points makes the relaxation energy 30% lower. If the defect's level is nearly degenerate, those four can hide a real Jahn–Teller distortion, and that cell's value may itself be too low. Neither cell's value is known to be right. This capture's own is the first cell's, so it and the distance, Huang–Rhys factor, barrier and emission that go with it can't be trusted. The zero-phonon line doesn't depend on it.", "This Sr has no valence electron left to give once the defect's charge is −1, so at +1 the further holes are on the host's atoms."]}, "run_times": ["HSE06 single point, with a search for lower states, in our DFT code, 2 runs (64 atoms): 114 to 180 s each on 8 vCPUs (AMD EPYC, Intel Xeon).", "HSE06 relaxation, with a search for lower states, in our DFT code, 5 runs (64 atoms): 117 to 643 s each on 8 vCPUs (AMD EPYC, Intel Xeon).", "HSE06 band edges of the host in our DFT code, 2 runs (16 atoms): 17 to 40 s each on 16 vCPUs (AMD EPYC, Intel Xeon).", "HSE06 relaxation of the host's own cell in our DFT code (16 atoms): 37 s on 16 vCPUs (Intel Xeon).", "DD-RSH-CAM single point, with a search for lower states, in our DFT code, 2 runs (64 atoms): 203 to 259 s each on 8 vCPUs (AMD EPYC, Intel Xeon).", "DD-RSH-CAM relaxation, with a search for lower states, in our DFT code, 5 runs (64 atoms): 169 to 1,462 s each on 8 vCPUs (AMD EPYC, Intel Xeon).", "DD-RSH-CAM band edges of the host in our DFT code (16 atoms): 20 s on 16 vCPUs (AMD EPYC).", "DD-RSH-CAM relaxation of the host's own cell in our DFT code (16 atoms): 61 s on 8 vCPUs (AMD EPYC).", "DD-RSH-CAM band edges of the host in our DFT code (16 atoms): 48 s on 8 vCPUs (AMD EPYC).", "HSE06 single point of a reference in our DFT code, 2 runs (1 to 4 atoms): 14 to 23 s each on 8 vCPUs (AMD EPYC, Intel Xeon).", "r²SCAN single point, with a search for lower states, in our DFT code, 3 runs (64 atoms): 52 to 111 s each on 8 vCPUs (AMD EPYC, Intel Xeon).", "r²SCAN single point of a reference in our DFT code, 2 runs (1 to 4 atoms): 2 to 4 s each on 8 vCPUs (AMD EPYC)."]}